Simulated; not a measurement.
{"formula": "BaSr2Ag3", "space_group": "P4/mmm", "property": "electric field gradients and quadrupole couplings", "method": {"name": "r²SCAN", "program": "dft", "known_error": "In our tests on 74 crystals, 83 quadrupole couplings of various elements lay typically 10% from the measured ones, and within 25% four times in five, though small ones can be far off."}, "notes": ["The gradients are for atoms at rest. Vzz is the tensor's principal value of largest size. A coupling is the size of eQVzz/h, for the isotope's tabulated quadrupole moment Q (Stone, IAEA, INDC(NDS)-0833, 2021). A site's number counts its element's sites in the structure's order."], "caution": "Some of these results are doubtful; see the notes after them.", "values": {"sites": {"Ba": {"Vzz_1e21_V_per_m2": -4.86, "asymmetry": 0.0, "Vzz_axis": "along c", "isotope": "137Ba", "quadrupole_coupling_size_MHz": 27.7, "highest_NQR_line_MHz": 13.9}, "Sr": {"Vzz_1e21_V_per_m2": 1.75, "asymmetry": 0.0, "isotope": "87Sr", "quadrupole_coupling_size_MHz": 12.9, "highest_NQR_line_MHz": 2.15}, "Ag1": {"Vzz_1e21_V_per_m2": -0.51, "asymmetry": 0.0}, "Ag2": {"Vzz_1e21_V_per_m2": null}}}, "structure": {"cell": {"a": 3.967, "c": 11.83}, "sites": [["Ba", "1a", 0, 0, 0], ["Sr", "2g", 0, 0, 0.338], ["Ag", "1d", 0.5, 0.5, 0.5], ["Ag", "2h", 0.5, 0.5, 0.1836]], "relaxed_in": "r²SCAN", "starting_structure": "a calculated one from the Alexandria database"}, "ground_state": {"method": "r²SCAN", "program": "dft", "energy_above_hull_meV_per_atom": 55, "magnetic_order": "none"}, "notes_on_the_results": {"notes": ["In 10²¹ V/m², Vzz comes out as −0.04 (asymmetry 0.00) at Ag2. That isn't given as a value, since it changes much with the k-points.", "At Sr and Ag1, a coarser mesh of k-points may change the gradient by up to a quarter, or by 0.04 × 10²¹ V/m² where it is small."]}, "run_times": {"this_property": ["r²SCAN single point with electric field gradients (6 atoms, 2,250 k-points): 12 s on 16 vCPUs (AMD EPYC).", "r²SCAN single point with electric field gradients (6 atoms, 1,014 k-points): 22 s on 4 vCPUs (AMD EPYC).", "Together these used 4.7 vCPU-minutes."]}}